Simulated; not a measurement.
{"formula": "TaON", "space_group": "C2/m", "property": "Seebeck coefficient against doping and temperature", "of": {"carriers": "electrons"}, "method": {"name": "Boltzmann equation at a constant relaxation time, on r²SCAN's bands with spin–orbit coupling", "program": "The DFT code and BoltzTraP2 26.3.1"}, "notes": ["BoltzTraP2 interpolated the bands from 348 k-points that symmetry leaves distinct, and misses further points near the edges by about 1 meV.", "Each mass is that of one parabolic band with as many electrons and the same conductivity or Seebeck coefficient.", "The values without an axis are for grains of all orientations side by side. In so low a symmetry the axes are the conductivity's principal ones, which are found anew at each doping and temperature.", "While one sign of carrier conducts, the coefficient depends on how the relaxation time changes with energy, and not on its length. The second set of values has scattering in proportion to the density of states, which in doped crystals missed measurements by more, nearly always falling short, and sometimes had the wrong sign.", "Doping only moves the Fermi level in the static crystal's bands, which is crude at 10²¹ per cm³. Phonon drag and polarons are left out, and whether the crystal can be so doped or so heated isn't calculated.", "The remaining notes are on the crystal's structure and ground state.", "A real form can lie above another if it is made at high pressure or temperature. DFT can also misrank two forms, as r²SCAN puts rutile above anatase, and hcp Co above bcc.", "The gap in r²SCAN is typically 20 to 30% too narrow, by our tests."], "caution": "Some of these results are doubtful; see the notes after them.", "values": {"net_doping_per_cm3": [1e+18, 1e+19, 1e+20, 1e+21], "seebeck_coefficient_microvolt_per_K": {"300 K": [-617, -420, -226, -67], "600 K": [-698, -500, -303, -123], "900 K": [-745, -547, -349, -161]}, "seebeck_coefficient_with_scattering_by_density_of_states_microvolt_per_K": {"300 K": [-568, -372, -188, -42], "600 K": [-658, -460, -265, -89], "900 K": [-703, -504, -307, -120]}, "seebeck_coefficient_by_axis_microvolt_per_K": {"best conducting": {"300 K": [-626, -428, -234, -70], "600 K": [-702, -504, -307, -120], "900 K": [-742, -544, -346, -152]}, "second": {"300 K": [-601, -403, -209, -36], "600 K": [-665, -466, -269, -103], "900 K": [-718, -520, -325, -193]}, "third": {"300 K": [-608, -411, -221, -112], "600 K": [-749, -552, -358, -174], "900 K": [-805, -607, -407, -160]}}, "conductivity_over_relaxation_time_1e18_per_ohm_m_s": {"300 K": [0.022, 0.22, 2.2, 20], "600 K": [0.021, 0.21, 2.1, 19], "900 K": [0.019, 0.19, 1.9, 18]}, "conductivity_over_relaxation_time_by_axis_1e18_per_ohm_m_s": {"best conducting": {"300 K": [0.043, 0.43, 4.3, 43], "600 K": [0.042, 0.42, 4.2, 40], "900 K": [0.039, 0.39, 3.9, 36]}, "second": {"300 K": [0.019, 0.19, 1.8, 12], "600 K": [0.014, 0.14, 1.4, 10], "900 K": [0.011, 0.11, 1.1, 10]}, "third": {"300 K": [0.0052, 0.052, 0.5, 4.8], "600 K": [0.0056, 0.056, 0.56, 6.6], "900 K": [0.0069, 0.069, 0.7, 7.0]}}, "fermi_level_above_the_conduction_band_bottom_eV": {"300 K": [-0.12, -0.06, 0.01, 0.13], "600 K": [-0.3, -0.18, -0.05, 0.12], "900 K": [-0.49, -0.31, -0.13, 0.09]}, "conductivity_mass_in_electron_masses": {"300 K": [1.3, 1.3, 1.3, 1.4], "600 K": [1.4, 1.4, 1.4, 1.5], "900 K": [1.5, 1.5, 1.5, 1.6]}, "seebeck_mass_in_electron_masses": {"300 K": [2.6, 2.6, 2.6, 2.3], "600 K": [2.4, 2.4, 2.4, 2.3], "900 K": [2.3, 2.3, 2.3, 2.3]}, "highest_power_factor_over_relaxation_time_1e10_W_per_m_K2_s": {"300 K": 13, "600 K": 30, "900 K": 46}, "doping_at_that_power_factor_per_cm3": {"300 K": 3e+20, "600 K": 6e+20, "900 K": 1e+21}, "seebeck_coefficient_at_that_power_factor_microvolt_per_K": {"300 K": -154, "600 K": -155, "900 K": -161}, "gap_of_these_bands_eV": 2.63}, "structure": {"cell": {"a": 13.063, "b": 3.857, "c": 6.722, "beta": 107.68}, "sites": [["Ta", "4i", 0.1023, 0, 0.2078], ["Ta", "4i", 0.1885, 0, 0.8049], ["O", "4i", 0.1403, 0, 0.5065], ["O", "4i", 0.3649, 0, 0.7892], ["N", "4i", 0.0543, 0, 0.863], ["N", "4i", 0.2586, 0, 0.1476]], "relaxed_in": "r²SCAN", "starting_structure": "a measured one from the Crystallography Open Database"}, "ground_state": {"method": "r²SCAN", "program": "dft", "energy_above_hull_meV_per_atom": 42, "magnetic_order": "none"}, "notes_on_the_results": {"notes": ["The bands have a gap of 2.63 eV, against a gap of 2.64 eV without spin–orbit coupling.", "Within 0.3 eV of their bottom, the conduction bands have minima at a point near k = (0.23, 0, 0.22) (2 valleys) and at a point near k = (0, 0.48, 0) (2 valleys, 0.16 eV higher). Here k is in the reciprocal axes of the conventional cell. Valleys with a barrier of under 15 meV between them count as one.", "The highest power factor is sought among the dopings of 10¹⁷ to 10²¹ per cm³ that give the coefficient the carriers' own sign, and leave the Fermi level within 0.5 eV of the gap. At 900 K it is still rising at one of those limits.", "The remaining notes are on the crystal's structure and ground state.", "The crystal lies 42 meV per atom above another structure of this formula, a measured one (COD 1525454) in space group P2_1/c."], "on_the_method": {"known_error": "In our only tests with gaps over 1 eV in r²SCAN, on three oxides and TiCoSb, whose gaps reach 2.2 eV, it fell short of all 14 measured coefficients, typically by a third."}}, "run_times": {"this_property": ["r²SCAN+SOC single point with band energies, 3 runs (12 atoms, 72 k-points): from 9 s (bands at 14 k-points) to 37 s (bands at 302 k-points) on 16 vCPUs (AMD EPYC), summing to 57 s.", "BoltzTraP2, band interpolation and Boltzmann transport (12 atoms, 11 bands, 348 irreducible k-points): 7 s on 4 vCPUs (Intel Xeon).", "BoltzTraP2, band interpolation and search for valleys (12 atoms, 11 bands, 348 irreducible k-points): 4 s on 4 vCPUs (Intel Xeon).", "Together these used 16 vCPU-minutes."]}}